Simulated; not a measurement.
{"formula": "AgNiInF6", "space_group": "P-31c", "property": "altermagnetism and spin splitting", "method": {"name": "r²SCAN+U (U = 2.4 eV on Ni)", "program": "dft", "known_error": "Its classing of a given order agreed with a second analysis for all 137 antiferromagnets in our tests, so it is as sure as the calculated order and structure."}, "notes": ["These values belong to the calculated collinear order, which may well not be the real one, and another order would have others.", "The remaining notes are on the crystal's structure and ground state.", "In our tests on five chlorides and bromides, the gap in r²SCAN with a U was up to 1.5 eV too narrow. We have tested no fluoride, whose gap may be several eV too narrow.", "r²SCAN+U can choose the wrong magnetic order, or give one to a crystal that really has none."], "caution": "The crystal's structure or ground state is in some doubt; see the notes after the results.", "values": {"is_altermagnet": false, "largest_spin_moment_within_a_sphere_μB": 1.75}, "structure": {"cell": {"a": 5.473, "c": 10.052}, "sites": [["Ag", "2b", 0, 0, 0], ["Ni", "2c", "1/3", "2/3", 0.25], ["In", "2d", "2/3", "1/3", 0.25], ["F", "12i", 0.0103, 0.3723, 0.1417]], "relaxed_in": "r²SCAN+U (U = 2.4 eV on Ni)", "starting_structure": "a calculated one from the Alexandria database"}, "ground_state": {"method": "r²SCAN+U", "program": "dft", "energy_above_hull_meV_per_atom": 39, "magnetic_order": "antiferromagnetic", "kind_of_order_is_decided_in_this_method": false}, "notes_on_the_results": {"notes": ["In the calculated order, spins are parallel out to 5.47 Å, and opposed in all of the Ni–Ni pairs at 5.94 Å and in all at 8.07 Å. The real crystal's pattern can be another.", "It isn't an altermagnet, since an inversion takes one spin's atoms to the other's, which makes the two spins' bands the same at every k-point. None of the orders that were searched is one.", "The remaining notes are on the crystal's structure and ground state.", "The magnetic order is undecided, since the lowest states are too close to rank with confidence.", "The gap depends on the order: in r²SCAN+U and on the same k-points, another state, with a net moment of 2.0 μB per formula unit, has a gap that is 0.06 eV narrower."]}}